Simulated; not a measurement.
{"formula": "ZrCl4", "space_group": "P2/c", "property": "relaxed structure and ground state", "method": {"name": "r²SCAN+D3", "program": "dft", "in_general": "The crystal is relaxed with density functional theory in a plane-wave PAW code, using r²SCAN+D3, with spin. That is r²SCAN, a meta-GGA functional, with the D3(BJ) correction for dispersion forces. DFT starts from a learned potential's guess (PET-MAD or PET-OMat) where that lies near the starting structure, and from the starting structure too where the guess goes far. A few collinear magnetic orders are tried wherever a moment survives, and the relaxation keeps the starting symmetry unless such an order lowers it. All this is at 0 K, for perfectly ordered crystals, without zero-point energy, spin–orbit coupling or a Hubbard U. D3 adds an attraction between pairs of atoms, whose strength goes by their elements and their numbers of neighbours. It is used with Becke–Johnson damping and without its three-body term. D4 has one, but its pair terms differ too, since they depend on charges and have other fitted numbers. In the binding between layers, chains or molecules, that difference outweighed the triples in about half of 38 crystals that we compared. For some elements the pairs' strength can change abruptly with the number of neighbours, which put steps of up to 75 meV per atom in the energies of their measured crystals as we scaled the cells. Such steps turned up with Cr, Mn, Fe, Co, Ni, Ge, Mo, Tc, Ru, Pd, In, Sn, W, Re, Tl and Pb, though seldom with some of them.", "caveats": ["A structure of 1931 has it as cubic. This is the accepted monoclinic one, with chains of octahedra."]}, "values": {"volume_Å3_per_atom": 27.6, "density_g_per_cm3": 2.8, "formation_energy_eV_per_atom": -2.147, "band_gap_eV": 3.97, "least_direct_gap_eV": 3.99, "magnetic_order": "none"}, "structure": {"cell": {"a": 6.34, "b": 7.387, "c": 6.233, "beta": 109.02}, "sites": [["Zr", "2e", 0, 0.1663, 0.25], ["Cl", "4g", 0.2289, 0.1085, 0.9976], ["Cl", "4g", 0.2564, 0.3664, 0.483]], "relaxed_in": "r²SCAN+D3", "starting_structure": "a measured one from the Crystallography Open Database", "before_relaxation": {"space_group": "P2/c", "cell": {"a": 6.361, "b": 7.407, "c": 6.256, "beta": 109.3}, "sites": [["Zr", "2e", 0, 0.1641, 0.25], ["Cl", "4g", 0.2263, 0.1076, 0.9978], ["Cl", "4g", 0.2552, 0.3629, 0.4795]]}}, "measured": ["Measured at an unlisted temperature: a = 6.361 Å, b = 7.407 Å, c = 6.256 Å and β = 109.30° (Krebs, Zeitschrift für anorganische und allgemeine Chemie 378, 263, 1970; COD 1537550). The relaxed volume is 0.8% smaller. In the measured cell, the relaxed fractional coordinates put every atom within 0.04 Å of its measured place."], "notes_on_the_results": {"notes": ["Relaxed ZrCl₄: space group P2/c, 10 atoms in the primitive cell, 27.60 Å³ per atom, 2.80 g/cm³", "Neighbours: Zr has 6 Cl (2 at 2.32, 2 at 2.50 and 2 at 2.67 Å) [ZrCl₆ octahedron, uneven bonds, angles 80 to 101°]. Cl1 has 2 Zr at 2.50 and 2.67 Å (100° apart). Cl2 has 1 Zr at 2.32 Å. The shortest Zr–Zr distance is 3.97 Å.", "The strongest bonds, judged by their lengths, form chains, and the shortest contact between those is Cl–Cl at 3.61 Å.", "Formation energy: −2.147 eV per atom, from ω-Zr (space group P6/mmm; r²SCAN+D3 puts this form 16 meV per atom lower than hcp Zr) and Cl₂ molecules.", "Magnetism: no moments survive from a start with parallel spins.", "Band gap (r²SCAN+D3): 3.97 eV, indirect, from Γ to a point near k = (0.35, 0.01, −0.47). The least direct gap is 3.99 eV, at a point near k = (0.38, 0, −0.46). Here k is in the reciprocal axes of the conventional cell."]}, "run_times": {"this_calculation": ["r²SCAN+D3 single point (10 atoms, 36 k-points, spin-polarised): 7 s on 4 vCPUs (AMD EPYC).", "r²SCAN+D3 relaxation (10 atoms, 36 k-points, 8 steps): 15 s on 4 vCPUs (AMD EPYC).", "r²SCAN+D3 relaxation (10 atoms, 144 k-points, 2 steps): 13 s on 16 vCPUs (Intel Xeon).", "r²SCAN+D3 single point with band energies (10 atoms, 45 k-points, bands at 86 k-points): 6 s on 16 vCPUs (AMD EPYC).", "r²SCAN+D3 single point with band energies, 2 runs (10 atoms, 45 k-points): 7 s (bands at 25 k-points) and 16 s (bands at 40 k-points) on 4 vCPUs.", "s-dftd3, D3 dispersion energies at several volumes (10 atoms): 2 s on 4 vCPUs (AMD EPYC).", "Together these used 8.2 vCPU-minutes."]}}